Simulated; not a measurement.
{"formula": "K2PaF6", "space_group": "P4_2/mnm", "property": "refractive index and optical absorption", "method": {"name": "r²SCAN by independent particles, moved to HSE06's gap, without excitons, local fields, phonons or spin–orbit coupling", "program": "dft", "known_error": "We have no test on magnets, and in our tests on 54 other crystals with direct gaps over 1.2 eV, it missed the refractive index measured below the gap by 3% on average."}, "notes": ["In a magnet one shift for all transitions is crude, and those within an ion's own shell, which colour many such crystals, are missing. With Pa, spin–orbit coupling could lower the edge by anything from almost nothing to about 1.2 eV, and no value from this spectrum is corrected for that. If p, d or f levels of Pa form a band edge, spin–orbit coupling mixes them, which can brighten a weak or forbidden transition, though not one that parity forbids, and can shrink the spread between polarisations. r²SCAN misplaces the f levels of Pa, so the transitions from or to them are unreliable.", "Spin–orbit coupling, which is left out, splits a partly filled f shell, and may change the gap and this spectrum markedly.", "The onsets share the error of HSE06's gap. We have no test on such magnets, and in our tests on four magnetic dioxides of actinides HSE06 missed the measured gap by 0.3 eV on average.", "The remaining notes are on the crystal's structure and ground state.", "Few compounds of Pa have been made, so a missing competing phase is likelier than usual.", "A partly filled 5f shell has several states in r²SCAN, and a calculation can end in one that is up to 0.1 eV per atom above the lowest, with another gap and another ranking of the magnetic orders.", "r²SCAN puts the filled 5f levels of protactinium too high and the empty ones too low, so the real gap may be much wider than r²SCAN's, as it was by 1.5 to 2 eV in our tests of three dioxides.", "With spin–orbit coupling a gap in r²SCAN is usually too narrow, so it needn't be nearer the real one than the gap without.", "r²SCAN can choose the wrong magnetic order, or give one to a crystal that really has none."], "caution": "The crystal's structure or ground state is in some doubt; see the notes after the results.", "values": {"refractive_index_at_long_wavelengths": 1.4, "electronic_permittivity": 1.97, "refractive_index_at_589_nm": 1.41, "refractive_index_at_589_nm_by_polarisation": {"across c": 1.41, "along c": 1.42}, "birefringence_at_long_wavelengths": 0.015, "birefringence_at_589_nm": 0.015, "abbe_number": 63, "onset_of_direct_absorption_at_1_per_μm_eV": 5.08, "onset_above_band_gap_eV": 1.92, "onset_of_direct_absorption_at_10_per_μm_eV": 5.21, "direct_absorption_at_589_nm_per_μm": 0, "efficiency_of_an_ideal_solar_cell_0.5_μm_thick_by_direct_absorption_percent": 0.2}, "structure": {"cell": {"a": 5.698, "c": 11.775}, "sites": [["K", "4e", 0, 0, 0.3352], ["Pa", "2a", 0, 0, 0], ["F", "4f", 0.2738, 0.2738, 0], ["F", "8j", 0.3197, 0.3197, 0.3595]], "relaxed_in": "r²SCAN", "starting_structure": "a calculated one from the Open Quantum Materials Database"}, "ground_state": {"method": "r²SCAN", "program": "dft", "energy_above_hull_meV_per_atom": 59, "magnetic_order": "ferromagnetic", "kind_of_order_is_decided_in_this_method": false}, "notes_on_the_results": {"notes": ["Every transition is moved up by 1.42 eV, which makes the least direct gap 3.16 eV, as in HSE06. That is also its band gap.", "The transition across r²SCAN's least direct gap, at Γ, is forbidden or nearly so: its Kane energy 2|p|²/m is under 0.01 eV. No transition at that point up to 3.0 eV higher has a mean Kane energy of 1 eV.", "Direct absorption that is under 1 per μm, but can still matter in a thick piece, begins at the least direct gap of 3.16 eV.", "Some polarisation reaches 1 per μm at 4.79 eV, and at 5.26 eV all of them do, a spread of 0.46 eV. By axis, it is first reached at 4.79 eV across c and 5.26 eV along c. In between, the strongest absorption falls back to 0.91 per μm, at 4.98 eV.", "Up to 10 eV, the mean ε₂, smoothed by 0.1 eV, has peaks of 0.61 at 5.4 eV and 1.7 at 9.4 eV.", "Sunlight (AM1.5G) offers 1.2 mA/cm² above the band gap of 3.16 eV, of which a film 500 nm thick on a mirror, with no reflection at its front, absorbs 0.1. With only the radiative loss of a perfect absorber with that gap, a film's efficiency would be 0.2%.", "The remaining notes are on the crystal's structure and ground state.", "The crystal lies 59 meV per atom above another structure of this formula, one built by analogy with a form of K₂UF₆, in space group Immm.", "The ground state's moments on protactinium are the spins alone, without the orbital moments that spin–orbit coupling brings. The real moments on protactinium, and their order, may be quite different, or they may vanish.", "The magnetic order is undecided, since the lowest states are too close to rank with confidence."]}, "run_times": {"this_property": ["HSE06 single point with band energies, 2 runs (18 atoms, 18 k-points, bands at 4 k-points, spin-polarised): 91 s to 1.7 min each on 16 vCPUs (AMD EPYC).", "PBEsol+U single point, 2 runs (18 atoms, 8 k-points, spin-polarised): 14 to 16 s each on 4 vCPUs (Intel Xeon).", "PBEsol+U search for the lowest filling of the orbitals (18 atoms, 8 k-points, spin-polarised, light settings): 36 s on 4 vCPUs (Intel Xeon).", "r²SCAN single point with independent-particle optics (18 atoms, 100 k-points, 97 empty bands, k·p interpolation between the k-points, spin-polarised): 21 min on 4 vCPUs (Intel Xeon).", "r²SCAN single point with independent-particle optics (18 atoms, 100 k-points, 1 k-point for the optics, 54 empty bands, spin-polarised): 37 s on 16 vCPUs (Intel Xeon).", "Together these used 2.5 vCPU-hours."]}}